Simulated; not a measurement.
{"pair": "Zn–Hg", "atomic_numbers": [30, 80], "series": ["Short-range repulsion between Zn and another atom", "Short-range repulsion between Hg and another atom"], "about": "The energy of two neutral atoms as they're pushed together, over that of the separate atoms in the same method. It sets how an ion scatters and slows in plasma etching, sputtering and implantation. Each value is that of the lowest electronic state found with the nuclei at rest. A real collision can be too fast to stay in that state, and can eject electrons, and in a solid the neighbours change the last few eV.", "method": "All-electron calculations in PySCF, spin-unrestricted, with scalar relativity (spin-free X2C), Gaussian nuclei, density fitting and no spin–orbit coupling. The basis is Dyall's uncontracted all-electron triple-zeta one, to which we added even-tempered diffuse functions, and d and f functions in its gaps. It has no counterpoise correction. Of the functionals, r²SCAN is the main one, and only ωB97M-V has a term for dispersion.", "search": "At each distance r²SCAN searched the spins and the numbers of filled σ, π, δ and φ orbitals, in the like double-zeta basis, with real orbitals and the symmetry C2v. It moved one electron at a time, tried the neighbouring distances' configurations and orbitals, and tried opposite spins on the two atoms. The other methods ranked up to twelve of its configurations within 2 eV of its lowest, in that basis. Its own lowest few and each of theirs were then run in the triple-zeta basis, where each method gives its lowest. They all start from r²SCAN's orbitals, so they can miss a state that it puts higher or lacks, as where Hartree–Fock would part the two spins further, or slide into another of the same symmetry. No solution's stability was tested, so one may be a saddle point, and too high. For each free atom, up to eight within 2 eV were run in every method. A d-block atom was also run from every high-spin filling of its s and d orbitals, and of their hybrids. Under about 100 eV, Hartree–Fock then made a like search of its own for the pair, and gives the lower of its two results. MP2 and CCSD(T) weren't run on that search's states.", "correlated_methods": "CCSD(T) is unrestricted MP2 in the triple-zeta basis, plus the difference between CCSD(T) and MP2 in the double-zeta one, without its highest empty orbitals. For the pair it's the lowest over the configurations that are lowest in r²SCAN, ωB97M-V or MP2. A run with an amplitude over 0.6 has broken down, and isn't counted, for the pair or for an atom. CCSD(T) also needs the same Hartree–Fock determinant in both bases. So under 100 eV it isn't given where a jump in the difference between their MP2 correlation energies suggests otherwise, as at about 0.2% of points. MP2 and CCSD(T) correlate the outer 24 of the 110 electrons, and are given only at distances where a gap still lies between those and the rest. In MP2 tests of four heavy pairs that freeze shallow shells, that raised the repulsion by up to 4% at 20 to 110 eV, and by up to 16% at a few eV.", "formulas": "ZBL, Kr–C and Molière aren't calculations of this pair. They're the general screened Coulomb formulas that simulators of sputtering and implantation use, with the last two on Firsov's screening length, as in SDTrimSP's manual (Mutzke et al., report IPP 2019-02).", "numerical_checks": "A sample of 89 pairs was searched again, about twice as widely. Atoms with open d shells are the hardest to search, and there is one such atom in 39 of those pairs, and two in 14. Of the sample's 1845 distances, the second search was over 0.05 eV lower at 5 (at worst by 0.08 eV, for Mg–La at 2.2 Å, or 4% of its energy of 2.11 eV), and the first at 4 (at worst by 0.12 eV, for Br–Zr at 2 Å, or 7.1% of its energy of -1.67 eV). At 24 test geometries of 12 pairs, a much finer grid, exact integrals on the same density, and dropping fewer nearly dependent functions each moved r²SCAN's repulsion by at most 0.004 eV, and at most 0.7%.", "lab_check": "This sort of pair hasn't been checked against measurements, which we have only for pairs of noble gases. Pairs of noble gases missed our check against 26 curves of 14 pairs, which were fitted to the scattering of fast beams between 1954 and 1974, and mostly come from one review (Leonas, Sov. Phys. Usp. 15, 266 (1973)). At the middles of those curves, from 0.4 to 78 eV, r²SCAN's closest approach is off by a mean 5.4% (the mark was 5%, the signed mean is +3.7% and the worst 13%), CCSD(T)'s by 5.4% and the ZBL formula's by 9.7%. In its changes between pairs, of a mean 0.61 Å, r²SCAN is off by 21% (the mark was a third), with the right sign in 219 of the 222 over 0.1 Å.", "free_atoms_in_r²SCAN": {"Zn": {"spin": 0, "highest_filled_level_eV": -6.22}, "Hg": {"spin": 0, "highest_filled_level_eV": -7.01}}, "energies_eV": [{"distance_Å": 0.35, "r²SCAN": 8358.7, "LDA": 8340.5, "PBE0": 8353.2, "ωB97M-V": 8357.5, "Hartree–Fock": 8358.5, "ZBL": 9175.9, "Kr–C": 8307.8, "Molière": 9427.7}, {"distance_Å": 0.4, "r²SCAN": 5718.9, "LDA": 5704.5, "PBE0": 5714.9, "ωB97M-V": 5718.5, "Hartree–Fock": 5718.8, "ZBL": 6326.4, "Kr–C": 5678.3, "Molière": 6739.7}, {"distance_Å": 0.45, "r²SCAN": 4042.0, "LDA": 4030.2, "PBE0": 4039.2, "ωB97M-V": 4042.3, "Hartree–Fock": 4042.9, "ZBL": 4485.0, "Kr–C": 3985.7, "Molière": 4920.7}, {"distance_Å": 0.5, "r²SCAN": 2905.5, "LDA": 2895.6, "PBE0": 2903.5, "ωB97M-V": 2906.3, "Hartree–Fock": 2907.6, "ZBL": 3252.2, "Kr–C": 2859.9, "Molière": 3648.6}, {"distance_Å": 0.6, "r²SCAN": 1528.9, "LDA": 1522.6, "PBE0": 1527.9, "ωB97M-V": 1529.8, "Hartree–Fock": 1529.0, "ZBL": 1802.3, "Kr–C": 1551.9, "Molière": 2073.1}, {"distance_Å": 0.7, "r²SCAN": 850.7, "LDA": 846.4, "PBE0": 850.4, "ωB97M-V": 851.6, "Hartree–Fock": 850.7, "ZBL": 1052.8, "Kr–C": 888.1, "Molière": 1214.5}, {"distance_Å": 0.8, "r²SCAN": 503.8, "LDA": 500.5, "PBE0": 503.8, "ωB97M-V": 504.7, "Hartree–Fock": 504.6, "MP2": 505.8, "CCSD(T)": 505.9, "ZBL": 639.6, "Kr–C": 528.0, "Molière": 726.9}, {"distance_Å": 0.9, "r²SCAN": 311.7, "LDA": 309.0, "PBE0": 312.0, "ωB97M-V": 312.6, "Hartree–Fock": 313.4, "MP2": 313.3, "CCSD(T)": 313.6, "ZBL": 400.8, "Kr–C": 322.8, "Molière": 442.1}, {"distance_Å": 1.0, "r²SCAN": 198.0, "LDA": 195.8, "PBE0": 198.6, "ωB97M-V": 199.1, "Hartree–Fock": 200.5, "MP2": 199.5, "CCSD(T)": 199.9, "ZBL": 257.8, "Kr–C": 201.4, "Molière": 272.3}, {"distance_Å": 1.1, "r²SCAN": 127.5, "LDA": 125.6, "PBE0": 128.2, "ωB97M-V": 128.8, "Hartree–Fock": 130.4, "MP2": 128.3, "CCSD(T)": 129.1, "ZBL": 169.6, "Kr–C": 127.6, "Molière": 169.4}, {"distance_Å": 1.2, "r²SCAN": 81.96, "LDA": 80.48, "PBE0": 82.58, "ωB97M-V": 83.05, "Hartree–Fock": 84.24, "MP2": 82.27, "CCSD(T)": 83.01, "ZBL": 113.8, "Kr–C": 81.82, "Molière": 106.2}, {"distance_Å": 1.3, "r²SCAN": 53.02, "LDA": 51.78, "PBE0": 53.59, "ωB97M-V": 54.01, "Hartree–Fock": 54.72, "MP2": 53.16, "CCSD(T)": 53.77, "ZBL": 77.84, "Kr–C": 52.93, "Molière": 67.1}, {"distance_Å": 1.4, "r²SCAN": 34.47, "LDA": 33.29, "PBE0": 34.94, "ωB97M-V": 35.23, "Hartree–Fock": 35.99, "MP2": 34.41, "CCSD(T)": 34.96, "ZBL": 54.13, "Kr–C": 34.5, "Molière": 42.64}, {"distance_Å": 1.5, "r²SCAN": 22.41, "LDA": 21.42, "PBE0": 22.87, "ωB97M-V": 23.13, "Hartree–Fock": 24.01, "MP2": 22.38, "CCSD(T)": 22.88, "ZBL": 38.22, "Kr–C": 22.62, "Molière": 27.23}, {"distance_Å": 1.6, "r²SCAN": 14.59, "LDA": 13.75, "PBE0": 15.04, "ωB97M-V": 15.27, "Hartree–Fock": 16.29, "MP2": 14.59, "CCSD(T)": 15.05, "ZBL": 27.36, "Kr–C": 14.9, "Molière": 17.47}, {"distance_Å": 1.8, "r²SCAN": 6.167, "LDA": 5.535, "PBE0": 6.558, "ωB97M-V": 6.746, "Hartree–Fock": 7.709, "MP2": 6.227, "CCSD(T)": 6.601, "ZBL": 14.53, "Kr–C": 6.551, "Molière": 7.271}, {"distance_Å": 2.0, "r²SCAN": 2.556, "LDA": 2.068, "PBE0": 2.874, "ωB97M-V": 3.027, "Hartree–Fock": 3.845, "MP2": 2.648, "CCSD(T)": 2.945, "ZBL": 8.026, "Kr–C": 2.918, "Molière": 3.064}, {"distance_Å": 2.2, "r²SCAN": 1.004, "LDA": 0.622, "PBE0": 1.25, "ωB97M-V": 1.374, "Hartree–Fock": 2.06, "MP2": 1.106, "CCSD(T)": 1.338, "ZBL": 4.567, "Kr–C": 1.313, "Molière": 1.304}, {"distance_Å": 2.4, "r²SCAN": 0.344, "LDA": 0.04, "PBE0": 0.525, "ωB97M-V": 0.621, "Hartree–Fock": 1.175, "MP2": 0.438, "CCSD(T)": 0.618, "ZBL": 2.658, "Kr–C": 0.596, "Molière": 0.56}, {"distance_Å": 2.6, "r²SCAN": 0.07, "LDA": -0.174, "PBE0": 0.199, "ωB97M-V": 0.27, "Hartree–Fock": 0.711, "MP2": 0.145, "CCSD(T)": 0.286, "ZBL": 1.573, "Kr–C": 0.272, "Molière": 0.242}, {"distance_Å": 2.8, "r²SCAN": -0.036, "LDA": -0.233, "PBE0": 0.054, "ωB97M-V": 0.102, "Hartree–Fock": 0.451, "MP2": 0.015, "CCSD(T)": 0.126, "ZBL": 0.943, "Kr–C": 0.125, "Molière": 0.105}], "closest_approach": {"about": "The turning point of a head-on collision with that energy in the centre-of-mass frame, by interpolating each method's energies.", "values": [{"energy_eV": 1, "distance_Å": {"r²SCAN": 2.201, "LDA": 2.128, "PBE0": 2.253, "ωB97M-V": 2.281, "Hartree–Fock": 2.462, "MP2": 2.223, "CCSD(T)": 2.275, "ZBL": 2.777, "Kr–C": 2.269, "Molière": 2.263}, "formulas'_errors_in_%_of_r²SCAN's_distance": {"ZBL": 26.2, "Kr–C": 3.1, "Molière": 2.8}, "of_the_methods_but_Hartree–Fock": {"spread_in_%_of_r²SCAN's_distance": 6.9, "against_ZBL": "all stop the atoms closer together"}}, {"energy_eV": 3, "distance_Å": {"r²SCAN": 1.964, "LDA": 1.927, "PBE0": 1.99, "ωB97M-V": 2.002, "Hartree–Fock": 2.077, "MP2": 1.971, "CCSD(T)": 1.995, "ZBL": 2.355, "Kr–C": 1.993, "Molière": 2.005}, "formulas'_errors_in_%_of_r²SCAN's_distance": {"ZBL": 19.9, "Kr–C": 1.5, "Molière": 2.1}, "of_the_methods_but_Hartree–Fock": {"spread_in_%_of_r²SCAN's_distance": 3.8, "against_ZBL": "all stop the atoms closer together"}}, {"energy_eV": 10, "distance_Å": {"r²SCAN": 1.688, "LDA": 1.671, "PBE0": 1.698, "ωB97M-V": 1.703, "Hartree–Fock": 1.729, "MP2": 1.688, "CCSD(T)": 1.698, "ZBL": 1.925, "Kr–C": 1.697, "Molière": 1.727}, "formulas'_errors_in_%_of_r²SCAN's_distance": {"ZBL": 14.0, "Kr–C": 0.5, "Molière": 2.3}, "of_the_methods_but_Hartree–Fock": {"spread_in_%_of_r²SCAN's_distance": 1.9, "against_ZBL": "all stop the atoms closer together"}}, {"energy_eV": 30, "distance_Å": {"r²SCAN": 1.432, "LDA": 1.424, "PBE0": 1.436, "ωB97M-V": 1.438, "Hartree–Fock": 1.444, "MP2": 1.432, "CCSD(T)": 1.436, "ZBL": 1.572, "Kr–C": 1.433, "Molière": 1.478}, "formulas'_errors_in_%_of_r²SCAN's_distance": {"ZBL": 9.8, "Kr–C": 0.0, "Molière": 3.2}, "of_the_methods_but_Hartree–Fock": {"spread_in_%_of_r²SCAN's_distance": 1.0, "against_ZBL": "all stop the atoms closer together"}}, {"energy_eV": 100, "distance_Å": {"r²SCAN": 1.155, "LDA": 1.151, "PBE0": 1.156, "ωB97M-V": 1.158, "Hartree–Fock": 1.161, "MP2": 1.156, "CCSD(T)": 1.158, "ZBL": 1.234, "Kr–C": 1.155, "Molière": 1.213}, "formulas'_errors_in_%_of_r²SCAN's_distance": {"ZBL": 6.8, "Kr–C": 0.0, "Molière": 5.0}, "of_the_methods_but_Hartree–Fock": {"spread_in_%_of_r²SCAN's_distance": 0.6, "against_ZBL": "all stop the atoms closer together"}}, {"energy_eV": 300, "distance_Å": {"r²SCAN": 0.908, "LDA": 0.906, "PBE0": 0.908, "ωB97M-V": 0.909, "Hartree–Fock": 0.91, "MP2": 0.909, "CCSD(T)": 0.91, "ZBL": 0.965, "Kr–C": 0.915, "Molière": 0.98}, "formulas'_errors_in_%_of_r²SCAN's_distance": {"ZBL": 6.2, "Kr–C": 0.8, "Molière": 7.9}, "of_the_methods_but_Hartree–Fock": {"spread_in_%_of_r²SCAN's_distance": 0.4, "against_ZBL": "all stop the atoms closer together"}}, {"energy_eV": 1000, "distance_Å": {"r²SCAN": 0.671, "LDA": 0.67, "PBE0": 0.671, "ωB97M-V": 0.671, "Hartree–Fock": 0.671, "ZBL": 0.71, "Kr–C": 0.678, "Molière": 0.737}, "formulas'_errors_in_%_of_r²SCAN's_distance": {"ZBL": 5.8, "Kr–C": 1.0, "Molière": 9.9}, "of_the_methods_but_Hartree–Fock": {"spread_in_%_of_r²SCAN's_distance": 0.1, "against_ZBL": "all stop the atoms closer together"}}, {"energy_eV": 3000, "distance_Å": {"r²SCAN": 0.4951, "LDA": 0.4946, "PBE0": 0.495, "ωB97M-V": 0.4952, "Hartree–Fock": 0.4952, "ZBL": 0.513, "Kr–C": 0.4926, "Molière": 0.534}, "formulas'_errors_in_%_of_r²SCAN's_distance": {"ZBL": 3.6, "Kr–C": -0.5, "Molière": 7.8}, "of_the_methods_but_Hartree–Fock": {"spread_in_%_of_r²SCAN's_distance": 0.1, "against_ZBL": "all stop the atoms closer together"}}]}, "momentum_transfer_cross_section": {"about": "The classical scattering integral of 1 − cos θ over the impact area, at that energy in the centre-of-mass frame, by our own quadrature. A calculated curve counts only where it's positive, so the pair's attraction is left out. The nuclear stopping is the energy that the moving atom loses to one at rest, integrated over the impact area, and so is that area times half its loss in a head-on collision. It's for the elements' mean masses, and leaves out electronic stopping.", "values": [{"energy_eV": 100, "area_Å²": {"r²SCAN": 4.78, "LDA": 4.75, "PBE0": 4.79, "ωB97M-V": 4.8, "Hartree–Fock": 4.81, "MP2": 4.78, "CCSD(T)": 4.8, "ZBL": 5.52, "Kr–C": 4.77, "Molière": 5.2}, "formulas'_errors_in_%_of_r²SCAN's_area": {"ZBL": 15.4, "Kr–C": -0.2, "Molière": 8.7}, "nuclear_stopping": {"Zn on Hg": {"energy_in_the_laboratory_eV": 133, "eV_Å²": {"r²SCAN": 235.0, "ZBL": 271.0}}, "Hg on Zn": {"energy_in_the_laboratory_eV": 407, "eV_Å²": {"r²SCAN": 721.0, "ZBL": 832.0}}}}, {"energy_eV": 300, "area_Å²": {"r²SCAN": 3.06, "LDA": 3.05, "PBE0": 3.07, "ωB97M-V": 3.07, "Hartree–Fock": 3.08, "MP2": 3.07, "CCSD(T)": 3.08, "ZBL": 3.45, "Kr–C": 3.08, "Molière": 3.48}, "formulas'_errors_in_%_of_r²SCAN's_area": {"ZBL": 12.4, "Kr–C": 0.6, "Molière": 13.6}, "nuclear_stopping": {"Zn on Hg": {"energy_in_the_laboratory_eV": 398, "eV_Å²": {"r²SCAN": 452.0, "ZBL": 508.0}}, "Hg on Zn": {"energy_in_the_laboratory_eV": 1220, "eV_Å²": {"r²SCAN": 1390.0, "ZBL": 1560.0}}}}, {"energy_eV": 1000, "area_Å²": {"r²SCAN": 1.71, "LDA": 1.71, "PBE0": 1.71, "ωB97M-V": 1.72, "Hartree–Fock": 1.71, "ZBL": 1.93, "Kr–C": 1.75, "Molière": 2.06}, "formulas'_errors_in_%_of_r²SCAN's_area": {"ZBL": 12.3, "Kr–C": 2.3, "Molière": 19.9}, "nuclear_stopping": {"Zn on Hg": {"energy_in_the_laboratory_eV": 1326, "eV_Å²": {"r²SCAN": 843.0, "ZBL": 947.0}}, "Hg on Zn": {"energy_in_the_laboratory_eV": 4068, "eV_Å²": {"r²SCAN": 2590.0, "ZBL": 2910.0}}}}, {"energy_eV": 3000, "area_Å²": {"r²SCAN": 0.956, "LDA": 0.955, "PBE0": 0.956, "ωB97M-V": 0.957, "Hartree–Fock": 0.956, "ZBL": 1.05, "Kr–C": 0.961, "Molière": 1.14}, "formulas'_errors_in_%_of_r²SCAN's_area": {"ZBL": 9.3, "Kr–C": 0.4, "Molière": 19.1}, "nuclear_stopping": {"Zn on Hg": {"energy_in_the_laboratory_eV": 3978, "eV_Å²": {"r²SCAN": 1410.0, "ZBL": 1540.0}}, "Hg on Zn": {"energy_in_the_laboratory_eV": 12204, "eV_Å²": {"r²SCAN": 4330.0, "ZBL": 4730.0}}}}]}, "electronic_states": {"about": "In r²SCAN. The screening is the energy as a share of the bare nuclei's repulsion. The spin is the excess of electrons with one spin over those with the other, or 2S. Where S² is well over S(S + 1), the determinant mixes several spin states, and its spin needn't be the true ground state's. Other methods' spins are given where their lowest configuration's differs. A dipole is positive if the second atom's end is. The next configuration's energy is over the lowest's, and is given only where one that was run lies within 1 eV. It has to differ in its numbers of σ, π, δ or φ electrons, or of doubly filled orbitals.", "values": [{"distance_Å": 0.35, "screening": 0.0847, "electrons": "40 σ, 46 π, 20 δ, 4 φ", "spin": 2, "S²": 2.02, "highest_filled_level_eV": -3.6, "dipole_D": 0.42, "next_configuration_eV": 0.36, "starts_tried": 19}, {"distance_Å": 0.4, "screening": 0.0662, "electrons": "40 σ, 46 π, 20 δ, 4 φ", "spin": 2, "S²": 2.03, "highest_filled_level_eV": -3.97, "dipole_D": -1.44, "next_configuration_eV": 0.97, "starts_tried": 19}, {"distance_Å": 0.45, "screening": 0.0526, "electrons": "40 σ, 46 π, 20 δ, 4 φ", "spin": 2, "S²": 2.02, "highest_filled_level_eV": -4.48, "dipole_D": -3.12, "starts_tried": 13}, {"distance_Å": 0.5, "screening": 0.042, "electrons": "40 σ, 46 π, 20 δ, 4 φ", "spin": 2, "S²": 2.01, "highest_filled_level_eV": -4.11, "dipole_D": -4.1, "starts_tried": 11}, {"distance_Å": 0.6, "screening": 0.0265, "electrons": "40 σ, 46 π, 20 δ, 4 φ", "spin": 2, "S²": 2.01, "highest_filled_level_eV": -4.18, "dipole_D": -2.96, "starts_tried": 8}, {"distance_Å": 0.7, "screening": 0.0172, "electrons": "40 σ, 46 π, 20 δ, 4 φ", "spin": 2, "S²": 2.01, "highest_filled_level_eV": -4.74, "dipole_D": -1.93, "starts_tried": 8}, {"distance_Å": 0.8, "screening": 0.0117, "electrons": "40 σ, 46 π, 20 δ, 4 φ", "spin": 2, "S²": 2.01, "highest_filled_level_eV": -5.35, "dipole_D": -0.94, "starts_tried": 10}, {"distance_Å": 0.9, "screening": 0.00812, "electrons": "40 σ, 46 π, 20 δ, 4 φ", "spin": 2, "S²": 2.01, "highest_filled_level_eV": -5.71, "dipole_D": -0.11, "starts_tried": 11}, {"distance_Å": 1.0, "screening": 0.00573, "electrons": "40 σ, 46 π, 20 δ, 4 φ", "spin": 2, "S²": 2.01, "highest_filled_level_eV": -5.49, "dipole_D": 0.32, "starts_tried": 15}, {"distance_Å": 1.1, "screening": 0.00406, "electrons": "40 σ, 46 π, 20 δ, 4 φ", "spin": 2, "S²": 2.03, "highest_filled_level_eV": -4.8, "dipole_D": -0.12, "next_configuration_eV": 0.18, "starts_tried": 16}, {"distance_Å": 1.2, "screening": 0.00285, "electrons": "41 σ, 45 π, 20 δ, 4 φ", "spin": 2, "S²": 2.01, "highest_filled_level_eV": -4.31, "dipole_D": -0.22, "next_configuration_eV": 0.69, "starts_tried": 14}, {"distance_Å": 1.3, "screening": 0.00199, "electrons": "41 σ, 45 π, 20 δ, 4 φ", "spin": 2, "S²": 2.01, "highest_filled_level_eV": -4.05, "dipole_D": -0.14, "spin_in_other_methods": {"LDA": 0, "ωB97M-V": 0, "MP2": 0, "CCSD(T)": 0}, "next_configuration_eV": 0.2, "starts_tried": 12}, {"distance_Å": 1.4, "screening": 0.0014, "electrons": "42 σ, 44 π, 20 δ, 4 φ", "spin": 0, "S²": 0.0, "highest_filled_level_eV": -4.14, "dipole_D": 0.48, "spin_in_other_methods": {"Hartree–Fock": 2}, "next_configuration_eV": 0.17, "starts_tried": 11}, {"distance_Å": 1.5, "screening": 0.000973, "electrons": "42 σ, 44 π, 20 δ, 4 φ", "spin": 0, "S²": 0.0, "highest_filled_level_eV": -4.26, "dipole_D": 0.52, "spin_in_other_methods": {"Hartree–Fock": 2}, "next_configuration_eV": 0.48, "starts_tried": 7}, {"distance_Å": 1.6, "screening": 0.000676, "electrons": "42 σ, 44 π, 20 δ, 4 φ", "spin": 0, "S²": 0.0, "highest_filled_level_eV": -4.38, "dipole_D": 0.52, "spin_in_other_methods": {"Hartree–Fock": 2}, "next_configuration_eV": 0.75, "starts_tried": 8}, {"distance_Å": 1.8, "screening": 0.000321, "electrons": "42 σ, 44 π, 20 δ, 4 φ", "spin": 0, "S²": 0.0, "highest_filled_level_eV": -4.59, "dipole_D": 0.49, "starts_tried": 8}, {"distance_Å": 2.0, "screening": 0.000148, "electrons": "42 σ, 44 π, 20 δ, 4 φ", "spin": 0, "S²": 0.0, "highest_filled_level_eV": -4.79, "dipole_D": 0.43, "starts_tried": 8}, {"distance_Å": 2.2, "screening": 6.39e-05, "electrons": "42 σ, 44 π, 20 δ, 4 φ", "spin": 0, "S²": 0.0, "highest_filled_level_eV": -4.98, "dipole_D": 0.35, "starts_tried": 8}, {"distance_Å": 2.4, "screening": 2.39e-05, "electrons": "42 σ, 44 π, 20 δ, 4 φ", "spin": 0, "S²": 0.0, "highest_filled_level_eV": -5.17, "dipole_D": 0.27, "starts_tried": 8}, {"distance_Å": 2.6, "screening": 5.25e-06, "electrons": "42 σ, 44 π, 20 δ, 4 φ", "spin": 0, "S²": 0.0, "highest_filled_level_eV": -5.35, "dipole_D": 0.2, "starts_tried": 8}, {"distance_Å": 2.8, "screening": -2.9e-06, "electrons": "42 σ, 44 π, 20 δ, 4 φ", "spin": 0, "S²": 0.0, "highest_filled_level_eV": -5.53, "dipole_D": 0.13, "starts_tried": 6}]}, "convergence_with_the_basis": [{"distance_Å": 0.5, "r²SCAN_eV": {"double_zeta": 2950.1, "triple_zeta": 2905.5, "quadruple_zeta": 2900.8}, "triple_over_quadruple_in_%": 0.2}, {"distance_Å": 0.9, "r²SCAN_eV": {"double_zeta": 317.1, "triple_zeta": 311.7, "quadruple_zeta": 310.4}, "triple_over_quadruple_in_%": 0.4}, {"distance_Å": 1.4, "r²SCAN_eV": {"double_zeta": 34.94, "triple_zeta": 34.47, "quadruple_zeta": 34.38}, "triple_over_quadruple_in_%": 0.2}, {"distance_Å": 2.0, "r²SCAN_eV": {"double_zeta": 2.628, "triple_zeta": 2.556, "quadruple_zeta": 2.544}, "triple_over_quadruple_in_%": 0.5}], "against_VASP": {"about": "How close VASP's PAW files can come. These are other runs than those above: r²SCAN without spin and with Fermi smearing of 0.3 eV, for the pair and its atoms, so that both codes treat spin and occupations alike. The values are free energies. VASP had its PBE-made files, a cubic box of 11 Å and the stated cutoff. Its error is against PySCF with all electrons, and includes those of its frozen cores, its overlapping spheres, its cutoff and its box, and that of PySCF's basis. The box's reached 3.5% in tests with Cs, at 3 eV. VASP's error is given as a percentage only where the all-electron repulsion is over 3 eV. A null is a run that didn't converge or finish, as VASP's may not where its spheres overlap far.", "values": [{"distance_Å": 1.0, "all_electrons_eV": 198.1, "VASP_eV": {"Zn and Hg at 400 eV": 185.7, "Zn_sv_GW and Hg_sv_GW at 900 eV": 226.0}, "error_in_%": {"Zn and Hg at 400 eV": -6.3, "Zn_sv_GW and Hg_sv_GW at 900 eV": 14.1}}, {"distance_Å": 1.1, "all_electrons_eV": 127.3, "VASP_eV": {"Zn and Hg at 400 eV": 120.5, "Zn_sv_GW and Hg_sv_GW at 900 eV": 135.8}, "error_in_%": {"Zn and Hg at 400 eV": -5.3, "Zn_sv_GW and Hg_sv_GW at 900 eV": 6.7}}, {"distance_Å": 1.2, "all_electrons_eV": 81.79, "VASP_eV": {"Zn and Hg at 400 eV": 78.49, "Zn_sv_GW and Hg_sv_GW at 900 eV": 84.14}, "error_in_%": {"Zn and Hg at 400 eV": -4.0, "Zn_sv_GW and Hg_sv_GW at 900 eV": 2.9}}, {"distance_Å": 1.3, "all_electrons_eV": 52.74, "VASP_eV": {"Zn and Hg at 400 eV": 51.32, "Zn_sv_GW and Hg_sv_GW at 900 eV": 53.46}, "error_in_%": {"Zn and Hg at 400 eV": -2.7, "Zn_sv_GW and Hg_sv_GW at 900 eV": 1.4}}, {"distance_Å": 1.4, "all_electrons_eV": 34.19, "VASP_eV": {"Zn and Hg at 400 eV": 33.67, "Zn_sv_GW and Hg_sv_GW at 900 eV": 34.52}, "error_in_%": {"Zn and Hg at 400 eV": -1.5, "Zn_sv_GW and Hg_sv_GW at 900 eV": 1.0}}, {"distance_Å": 1.5, "all_electrons_eV": 22.23, "VASP_eV": {"Zn and Hg at 400 eV": 22.17, "Zn_sv_GW and Hg_sv_GW at 900 eV": 22.46}, "error_in_%": {"Zn and Hg at 400 eV": -0.3, "Zn_sv_GW and Hg_sv_GW at 900 eV": 1.0}}, {"distance_Å": 1.6, "all_electrons_eV": 14.48, "VASP_eV": {"Zn and Hg at 400 eV": 14.65, "Zn_sv_GW and Hg_sv_GW at 900 eV": 14.65}, "error_in_%": {"Zn and Hg at 400 eV": 1.2, "Zn_sv_GW and Hg_sv_GW at 900 eV": 1.2}}, {"distance_Å": 1.8, "all_electrons_eV": 6.115, "VASP_eV": {"Zn and Hg at 400 eV": 6.395, "Zn_sv_GW and Hg_sv_GW at 900 eV": 6.193}, "error_in_%": {"Zn and Hg at 400 eV": 4.6, "Zn_sv_GW and Hg_sv_GW at 900 eV": 1.3}}, {"distance_Å": 2.0, "all_electrons_eV": 2.53, "VASP_eV": {"Zn and Hg at 400 eV": 2.693, "Zn_sv_GW and Hg_sv_GW at 900 eV": 2.563}}, {"distance_Å": 2.2, "all_electrons_eV": 0.991, "VASP_eV": {"Zn and Hg at 400 eV": 1.063, "Zn_sv_GW and Hg_sv_GW at 900 eV": 1.012}}, {"distance_Å": 2.4, "all_electrons_eV": 0.336, "VASP_eV": {"Zn and Hg at 400 eV": 0.37, "Zn_sv_GW and Hg_sv_GW at 900 eV": 0.352}}]}, "run_times": ["a free atom's levels in PySCF, in r²SCAN and then Hartree–Fock, to choose its frozen core, 2 runs (1 atoms): 3 to 8 s each on 16 vCPUs (AMD EPYC).", "all-electron runs of a free atom in PySCF: a search of its configurations in r²SCAN, and then LDA, PBE0, ωB97M-V, Hartree–Fock, MP2 and CCSD(T), 2 runs (1 atoms): 11 to 48 s each on 16 vCPUs (AMD EPYC, Intel Xeon).", "all-electron runs of the pair at each distance in PySCF: a search of its configurations in r²SCAN, and then LDA, PBE0, ωB97M-V, Hartree–Fock, MP2 and CCSD(T) (2 atoms): 4,216 s on 32 vCPUs (AMD EPYC).", "a search of the pair's configurations, in all-electron Hartree–Fock in PySCF (2 atoms): 1,930 s on 32 vCPUs (Intel Xeon).", "all-electron r²SCAN single points without spin in PySCF, of the pair and its atoms (2 atoms): 279 s on 16 vCPUs (AMD EPYC)."]}